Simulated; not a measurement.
{"formula": "SrPd2AsP", "space_group": "I4mm", "property": "optical response and colour of a metal", "method": {"name": "r²SCAN", "program": "dft", "known_error": "In our tests on 21 metals, its reflectance near 633 nm missed the measured one by 4 percentage points in the median, but by 19 to 28 in copper, TiN and AuAl₂, and in an earlier test by 38 in VN."}, "notes": ["The spectrum is that of independent particles, without local fields or spin–orbit coupling. The free electrons' damping isn't calculated, but taken as 0.1 eV. The transitions between bands are smeared by 0.1 eV, and their lifetimes, which would smooth peaks and dips, are left out.", "A reflectance is a flat surface's at normal incidence, and the colour is that of its mirror reflection in daylight. They and ε are means over polarisations. The film is free-standing and has that mean ε, and the sunlight is AM1.5G. The sphere is far smaller than the wavelength, and a value for a range is a mean over photon energy. The dip is the lowest clear local minimum from 390 to 750 nm, and its place is only rough.", "The lowest plasmon is taken as the first energy at which ε₁ rises through zero with an ε₂ under 2, or under 5 if that zero is sharp. The strongest peak of energy loss can lie far higher. Over 8 eV ε₁ often grazes zero, so the plasmon can be many eV wide, and another zero could have counted. Its energy hasn't been tested against measurement."], "values": {"unscreened_plasma_energy_of_free_electrons_eV": 4.83, "least_unscreened_plasma_energy_over_polarisations_eV": 4.35, "polarisation_of_plasmon_and_onset": "along c", "lowest_plasmon_eV": 13.88, "interband_onset_eV": null, "reflectance_percent": {"450 nm": 46, "550 nm": 47, "633 nm": 48, "650 nm": 46}, "permittivity_at_633_nm": {"ε1": 0.31, "ε2": 15}, "dip_in_reflectance": {"wavelength_nm": 490, "reflectance_percent": 38}, "interband_ε2": {"0.5 eV": 23, "0.75 eV": 18, "1 eV": 14, "1.25 eV": 12, "1.5 eV": 9.6, "2 eV": 14, "3 eV": 8.8, "5 eV": 6.1}, "colour_CIELAB": {"L*": 74, "a*": 5, "b*": 3, "C*": 6}, "sunlight_absorbed_by_an_opaque_piece_percent": 49, "daylight_through_a_10_nm_film_percent": 42, "width_of_hyperbolic_range_eV": 0.0, "absorption_of_a_small_sphere_in_water_um2_per_um3": {"400 to 700 nm": 20, "700 to 1350 nm": 10}, "mean_interband_ε2_from_800_to_2500_nm": 15}, "structure": {"cell": {"a": 4.311, "c": 10.086}, "sites": [["Sr", "2a", 0, 0, 0], ["Pd", "4b", 0, 0.5, 0.2432], ["As", "2a", 0, 0, 0.3872], ["P", "2a", 0, 0, 0.6254]], "relaxed_in": "r²SCAN", "starting_structure": "a calculated one from the Open Quantum Materials Database"}, "ground_state": {"method": "r²SCAN", "program": "dft", "energy_above_hull_meV_per_atom": 15, "magnetic_order": "none"}, "notes_on_the_results": {"notes": ["The free electrons' plasma energy is 4.83 eV (4.4 across c and 5.7 along c). The plasmon is given for light polarised along c, where the crystal conducts best. That polarisation's ε₁ first rises through zero at 3.75 eV, but with an ε₂ of 3.5 that is too damped to count as a plasmon. With such a loss a zero counts only if its width is under a fifth of its energy, and this one's width is 1.42 eV. The lowest zero that is sharp, or has little loss, is the plasmon at 13.88 eV.", "Up to 8 eV, the mean ε₂ of the transitions between bands has local peaks of 14 at 1.9 eV, 11 at 2.8 eV and 7.0 at 6.4 eV. For light polarised along c, the ε₂ of the transitions between bands is already over 1 at 0.3 eV, the lowest energy that is looked at, so no onset is given. A clear window, in which it stays under 1 just above the plasmon, is looked for only where the plasmon lies under 5 eV.", "At 633 nm, by axis, ε is 6.3 + 12i across c and −12 + 21i along c. Depending on the polarisation, it reflects 39% across c and 67% along c, a contrast of 28 points.", "Between 0.5 and 5 eV, a small sphere of it in water absorbs with its most prominent peak at 3.56 eV, where its cross-section for each volume is 49 μm² per μm³ and ε is −1.5 + 4.0i for the polarisation that absorbs most. The sphere's plasmon needs ε₁ near −3.5 and a small ε₂.", "From 1.39 eV to 3.74 eV, ε₁ is negative for one polarisation and positive for another, and that is the widest of several such stretches. But to count as hyperbolic it has to be larger in size than ε₂ in both, and no such range is 0.05 eV wide. Within that stretch it comes nearest at 2.46 eV, where ε is 6.0 + 6.2i across c and −6.0 + 6.0i along c."]}, "run_times": {"this_property": ["r²SCAN single point with independent-particle optics (5 atoms, 600 k-points, 77 bands, k·p interpolation between the k-points): 59 s on 4 vCPUs (AMD EPYC)."]}}